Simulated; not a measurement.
{"formula": "PbB4O7", "space_group": "Pmn2_1", "property": "Seebeck coefficient against doping and temperature", "of": {"carriers": "holes"}, "method": {"name": "Boltzmann equation at a constant relaxation time, on r²SCAN's bands with spin–orbit coupling", "program": "The DFT code and BoltzTraP2 26.3.1", "known_error": "In our only tests with gaps over 1 eV in r²SCAN, on three oxides and TiCoSb, whose gaps reach 2.2 eV, it fell short of all 14 measured coefficients, typically by a third. Our checks add no k-points between the lines that a note describes, so a value can occasionally be off by several times what they show, above all where many bands cross near an edge, as in a supercell."}, "notes": ["Each mass is that of one parabolic band with as many holes and the same conductivity or Seebeck coefficient.", "The values without an axis are for grains of all orientations side by side.", "While one sign of carrier conducts, the coefficient depends on how the relaxation time changes with energy, and not on its length. The second set of values has scattering in proportion to the density of states, which in doped crystals missed measurements by more, nearly always falling short, and sometimes had the wrong sign.", "Doping only moves the Fermi level in the static crystal's bands, which is crude at 10²¹ per cm³. Phonon drag and polarons are left out, and whether the crystal can be so doped or so heated isn't calculated.", "The remaining notes are on the crystal's structure and ground state.", "The gap in r²SCAN is typically 20 to 30% too narrow, by our tests.", "With spin–orbit coupling a gap in r²SCAN is usually too narrow, so it needn't be nearer the real one than the gap without."], "caution": "Some of these results are doubtful; see the notes after them.", "values": {"net_doping_per_cm3": [1e+18, 1e+19, 1e+20, 1e+21], "seebeck_coefficient_microvolt_per_K": {"300 K": [578, 381, 194, 63], "600 K": [682, 484, 290, 131], "900 K": [748, 550, 354, 177]}, "seebeck_coefficient_with_scattering_by_density_of_states_microvolt_per_K": {"300 K": [523, 326, 142, 14], "600 K": [611, 414, 220, 59], "900 K": [671, 473, 278, 106]}, "seebeck_coefficient_by_axis_microvolt_per_K": {"a": {"300 K": [574, 377, 188, 28], "600 K": [650, 452, 255, 71], "900 K": [694, 496, 298, 110]}, "b": {"300 K": [585, 388, 202, 83], "600 K": [703, 505, 312, 153], "900 K": [771, 573, 376, 195]}, "c": {"300 K": [578, 381, 196, 81], "600 K": [701, 503, 311, 158], "900 K": [774, 576, 381, 202]}}, "conductivity_over_relaxation_time_1e18_per_ohm_m_s": {"300 K": [0.015, 0.15, 1.5, 12], "600 K": [0.013, 0.13, 1.3, 11], "900 K": [0.011, 0.11, 1.1, 9.9]}, "conductivity_over_relaxation_time_by_axis_1e18_per_ohm_m_s": {"a": {"300 K": [0.019, 0.19, 1.9, 12], "600 K": [0.015, 0.15, 1.4, 9.4], "900 K": [0.01, 0.1, 1.0, 7.2]}, "b": {"300 K": [0.014, 0.14, 1.4, 13], "600 K": [0.013, 0.13, 1.3, 13], "900 K": [0.013, 0.13, 1.3, 12]}, "c": {"300 K": [0.012, 0.12, 1.1, 10], "600 K": [0.011, 0.11, 1.1, 10], "900 K": [0.01, 0.1, 1.0, 10]}}, "fermi_level_below_the_valence_band_top_eV": {"300 K": [-0.11, -0.05, 0.02, 0.16], "600 K": [-0.28, -0.16, -0.03, 0.13], "900 K": [-0.48, -0.3, -0.12, 0.1]}, "conductivity_mass_in_electron_masses": {"300 K": [1.9, 1.9, 1.9, 2.3], "600 K": [2.2, 2.2, 2.2, 2.6], "900 K": [2.5, 2.5, 2.5, 2.8]}, "seebeck_mass_in_electron_masses": {"300 K": [1.9, 1.9, 2.0, 2.2], "600 K": [2.2, 2.2, 2.2, 2.5], "900 K": [2.4, 2.4, 2.4, 2.6]}, "highest_power_factor_over_relaxation_time_1e10_W_per_m_K2_s": {"300 K": 6.2, "600 K": 19, "900 K": 31}, "doping_at_that_power_factor_per_cm3": {"300 K": 3e+20, "600 K": 1e+21, "900 K": 1e+21}, "seebeck_coefficient_at_that_power_factor_microvolt_per_K": {"300 K": 129, "600 K": 131, "900 K": 177}, "gap_of_these_bands_eV": 4.22}, "structure": {"cell": {"a": 10.858, "b": 4.46, "c": 4.249}, "sites": [["Pb", "2a", 0, 0.1962, 0], ["B", "4b", 0.1221, 0.6741, 0.4926], ["B", "4b", 0.2485, 0.8233, 0.9653], ["O", "2a", 0, 0.7641, 0.3852], ["O", "4b", 0.1367, 0.7304, 0.8245], ["O", "4b", 0.1446, 0.3609, 0.419], ["O", "4b", 0.2194, 0.872, 0.3197]], "relaxed_in": "r²SCAN", "starting_structure": "a measured one from the Crystallography Open Database"}, "ground_state": {"method": "r²SCAN", "program": "dft", "energy_above_hull_meV_per_atom": 0, "magnetic_order": "none"}, "notes_on_the_results": {"notes": ["The bands have a gap of 4.22 eV, against a gap of 4.80 eV without spin–orbit coupling.", "Within 0.3 eV of their top, the valence bands have maxima at the zone-boundary point k = (0, 0.5, 0) (one valley), at the zone-boundary point k = (0.5, 0.5, 0) (one valley, in one spin–orbit branch, 0.20 eV lower) and at the zone-boundary point k = (0.5, 0, 0.5) (one valley, 0.27 eV lower). Here k is in the reciprocal axes of the conventional cell. Valleys with a barrier of under 15 meV between them count as one. Where the coupling parts the spins, a valley that is named for a point may lie beside it. Where two bands cross, the interpolation can make the crossing look like a valley.", "The sums count the calculated bands' states within 1.2 eV of the band edges, with BoltzTraP2's limit on the Fermi function's argument (fd._FD_XMAX) set to 60. For the second set, our script finds the mean squared velocity at each energy in bins of 0.005 meV, on up to eight randomly shifted k-meshes.", "BoltzTraP2 interpolated the bands from 693 k-points that symmetry leaves distinct, and misses further points near the edges by about 1 meV. The crystal's lattice planes lie up to 10.9 Å apart, so each k-point near a band edge was put on a line of 16 across the zone, at right angles to those planes. As a check, the sums were repeated with lines of half as many, and with a Fourier series that is smoother from one line to the next, each time with other random shifts. That changes the given tables of Seebeck coefficients and conductivities by 3% or less, with a coefficient's size taken as at least 86 μV/K and at most 500.", "The highest power factor is sought among the dopings of 10¹⁷ to 10²¹ per cm³ that give the coefficient the carriers' own sign, and leave the Fermi level within 0.5 eV of the gap. At 600 and 900 K it is still rising at one of those limits."]}, "run_times": {"this_property": ["r²SCAN+SOC single point with band energies, 2 runs (24 atoms, 60 k-points): 56 s (bands at 139 k-points) and 66 s (bands at 48 k-points) on 16 vCPUs.", "r²SCAN+SOC single point with band energies, 3 runs (24 atoms, 60 k-points, bands at 184 k-points): 2.6 to 6.6 min each on 16 vCPUs (Intel Xeon), summing to 13 min.", "BoltzTraP2, band interpolation and Boltzmann transport, 3 runs (24 atoms, 16 bands): from 20 s (385 irreducible k-points) to 30 s (693 irreducible k-points) on 4 vCPUs (AMD EPYC), summing to 76 s.", "BoltzTraP2, band interpolation and search for valleys (24 atoms, 16 bands, 147 irreducible k-points): 3 s on 4 vCPUs (AMD EPYC).", "Together these used 4.1 vCPU-hours."]}}